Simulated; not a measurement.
{"formula": "CsTlTiCl6", "space_group": "P312", "property": "Bader charges", "method": {"name": "r²SCAN+rVV10, with Bader's analysis of the density", "program": "our DFT code", "known_error": "In our tests on over 100 crystals, our DFT code's and VASP's mean charges of an element differed by 0.01 e in the median, and by about 0.3 e at most, in perchlorates, where our DFT code's match a calculation with all the electrons."}, "notes": ["A Bader charge is not an oxidation state: in a salt it's usually smaller, and in an alloy it also counts how the atoms share the space.", "Our own script averages the atoms' charges, and gives any maximum of the density on a bond between two like atoms of a non-metal or metalloid to those atoms.", "The values leave out spin–orbit coupling.", "The remaining notes are on the crystal's structure and ground state.", "The gap of a halide in r²SCAN+rVV10 is typically 25 to 35% too narrow, by our tests."], "structure": {"cell": {"a": 7.476, "c": 6.44}, "sites": [["Cs", "1a", 0, 0, 0], ["Tl", "1d", "1/3", "2/3", 0.5], ["Ti", "1f", "2/3", "1/3", 0.5], ["Cl", "6l", 0.4135, 0.0745, 0.7121]], "relaxed_in": "r²SCAN+rVV10", "starting_structure": "a calculated one from the Alexandria database"}, "values": {"mean_charges_e": {"Cs": 0.9, "Tl": 0.79, "Ti": 2.12, "Cl": -0.63}, "mean_basin_volumes_Å3": {"Cs": 38.9, "Tl": 32.3, "Ti": 8.3, "Cl": 33.2}}, "ground_state": {"method": "r²SCAN+rVV10", "program": "our DFT code", "energy_above_hull_meV_per_atom": 112, "magnetic_order": "none"}, "notes_on_the_results": {"notes": ["The basins leave out 11% of the cell, where the density is under 0.001 electrons per bohr³."]}, "run_times": {"this_property": ["Our DFT code, r²SCAN+rVV10 single point with Bader charges (9 atoms, 150 k-points): 30 s on 4 vCPUs (Intel Xeon)."]}}